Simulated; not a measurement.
{"formula": "Ti3TeO8", "space_group": "P1", "property": "Seebeck coefficient against doping and temperature", "of": {"carriers": "electrons"}, "method": {"name": "Boltzmann equation at a constant relaxation time, on HSE06's bands with spin–orbit coupling, as our own script fitted them to its levels and r²SCAN's", "program": "The DFT code and BoltzTraP2 26.3.1", "known_error": "In our only tests with gaps over 1 eV in r²SCAN, on three oxides and TiCoSb, whose gaps reach 2.2 eV, it fell short of all 14 measured coefficients, typically by a third."}, "notes": ["BoltzTraP2 interpolated the bands from 350 k-points that symmetry leaves distinct, and misses further points near the edges by about 1 meV.", "Each mass is that of one parabolic band with as many electrons and the same conductivity or Seebeck coefficient.", "The values without an axis are for grains of all orientations side by side. In so low a symmetry the axes are the conductivity's principal ones, which are found anew at each doping and temperature.", "While one sign of carrier conducts, the coefficient depends on how the relaxation time changes with energy, and not on its length. The second set of values has scattering in proportion to the density of states, which in doped crystals missed measurements by more, nearly always falling short, and sometimes had the wrong sign.", "Doping only moves the Fermi level in the static crystal's bands, which is crude at 10²¹ per cm³. Phonon drag and polarons are left out, and whether the crystal can be so doped or so heated isn't calculated.", "The remaining notes are on the crystal's structure and ground state.", "In a wide-gap oxide of Ti, V, Nb, Ta, Mo or W, the gap in r²SCAN is typically 0 to 15% below the measured edge of absorption, by our tests."], "caution": "Some of these results are doubtful; see the notes after them.", "structure": {"cell": {"a": 5.385, "b": 5.452, "c": 7.682, "alpha": 84.19, "beta": 85.38, "gamma": 76.59}, "sites": [["Ti", "1a", 0, 0, 0], ["Ti", "1a", 0.1795, 0.4974, 0.7524], ["Ti", "1a", 0.4777, 1.0038, 0.2561], ["Te", "1a", 0.7536, 0.4003, 0.4919], ["O", "1a", 0.0982, 0.1935, 0.8117], ["O", "1a", 0.0973, 0.678, 0.9435], ["O", "1a", 0.1498, 0.0395, 0.1947], ["O", "1a", 0.5214, 0.4858, 0.6837], ["O", "1a", 0.4903, 0.2165, 0.4125], ["O", "1a", 0.6211, 0.6725, 0.3305], ["O", "1a", 0.6591, 0.0794, 0.0567], ["O", "1a", 0.971, 0.624, 0.5826]], "relaxed_in": "r²SCAN", "starting_structure": "a calculated one from the Alexandria database"}, "values": {"net_doping_per_cm3": [1e+18, 1e+19, 1e+20, 1e+21], "seebeck_coefficient_microvolt_per_K": {"300 K": [-723, -525, -328, -139], "600 K": [-788, -590, -391, -195], "900 K": [-821, -622, -424, -226]}, "seebeck_coefficient_with_scattering_by_density_of_states_microvolt_per_K": {"300 K": [-669, -471, -276, -102], "600 K": [-756, -558, -361, -170], "900 K": [-802, -604, -406, -212]}, "seebeck_coefficient_by_axis_microvolt_per_K": {"best conducting": {"300 K": [-718, -520, -323, -142], "600 K": [-793, -595, -397, -202], "900 K": [-828, -629, -431, -233]}, "second": {"300 K": [-722, -524, -327, -132], "600 K": [-773, -575, -376, -176], "900 K": [-804, -606, -408, -215]}, "third": {"300 K": [-736, -538, -340, -145], "600 K": [-796, -598, -399, -201], "900 K": [-826, -627, -428, -224]}}, "conductivity_over_relaxation_time_1e18_per_ohm_m_s": {"300 K": [0.0064, 0.064, 0.64, 5.7], "600 K": [0.0048, 0.048, 0.47, 4.4], "900 K": [0.0038, 0.038, 0.38, 3.5]}, "conductivity_over_relaxation_time_by_axis_1e18_per_ohm_m_s": {"best conducting": {"300 K": [0.0092, 0.092, 0.91, 8.1], "600 K": [0.0069, 0.069, 0.68, 6.4], "900 K": [0.0056, 0.056, 0.56, 5.3]}, "second": {"300 K": [0.0059, 0.059, 0.59, 5.2], "600 K": [0.0042, 0.042, 0.41, 3.7], "900 K": [0.0031, 0.031, 0.3, 2.8]}, "third": {"300 K": [0.0041, 0.041, 0.41, 3.9], "600 K": [0.0033, 0.033, 0.33, 3.1], "900 K": [0.0027, 0.027, 0.27, 2.5]}}, "fermi_level_above_the_conduction_band_bottom_eV": {"300 K": [-0.15, -0.1, -0.03, 0.04], "600 K": [-0.37, -0.25, -0.13, 0.0], "900 K": [-0.6, -0.42, -0.24, -0.05]}, "conductivity_mass_in_electron_masses": {"300 K": [4.4, 4.4, 4.4, 4.9], "600 K": [5.9, 5.9, 5.9, 6.4], "900 K": [7.4, 7.4, 7.5, 7.9]}, "seebeck_mass_in_electron_masses": {"300 K": [5.9, 5.9, 5.9, 5.5], "600 K": [4.9, 4.9, 4.9, 4.6], "900 K": [4.2, 4.2, 4.2, 4.0]}, "highest_power_factor_over_relaxation_time_1e10_W_per_m_K2_s": {"300 K": 12, "600 K": 17, "900 K": 18}, "doping_at_that_power_factor_per_cm3": {"300 K": 7e+20, "600 K": 1e+21, "900 K": 1e+21}, "seebeck_coefficient_at_that_power_factor_microvolt_per_K": {"300 K": -172, "600 K": -195, "900 K": -226}, "gap_of_these_bands_eV": 4.71}, "ground_state": {"method": "r²SCAN", "program": "dft", "energy_above_hull_meV_per_atom": 137, "magnetic_order": "none"}, "notes_on_the_results": {"notes": ["The bands are r²SCAN's, corrected by a fit to HSE06's own levels at 46 k-points. Near the edges the fit misses a point that is left out of it by about 3 meV, on average.", "The bands have a gap of 4.71 eV, against a gap of 3.68 eV in r²SCAN with spin–orbit coupling.", "Within 0.3 eV of their bottom, the conduction bands have minima at a point near k = (0.13, 0.1, −0.44) (2 valleys, in one spin–orbit branch), at a point near k = (0.15, 0.08, 0.48) (2 valleys, in one spin–orbit branch, 0.02 eV higher), at a point near k = (−0.25, 0.01, 0.23) (2 valleys, in one spin–orbit branch, 0.13 eV higher), at the zone-boundary point k = (0, 0, 0.5) (one valley, in one spin–orbit branch, 0.19 eV higher) and further off at other points. Here k is in the reciprocal axes of the conventional cell. Valleys with a barrier of under 15 meV between them count as one. Where the coupling parts the spins, a valley that is named for a point may lie beside it.", "The highest power factor is sought among the dopings of 10¹⁷ to 10²¹ per cm³ that give the coefficient the carriers' own sign, and leave the Fermi level within 0.5 eV of the gap. At 600 and 900 K it is still rising at one of those limits."]}, "run_times": {"this_property": ["r²SCAN+SOC single point with band energies, 5 runs (12 atoms, 60 k-points): from 19 s (bands at 10 k-points) to 72 s (bands at 109 k-points) on 16 vCPUs (Intel Xeon), summing to 4.2 min.", "Gaussian-process model of a hybrid's correction to the bands, 3 runs: 2 to 6 s each on 4 vCPUs (AMD EPYC), summing to 10 s.", "HSE06+SOC single point with band energies, 2 runs (12 atoms, 18 k-points, light settings): 3.3 min (bands at 16 k-points) and 4.5 min (bands at 20 k-points) on 16 vCPUs (Intel Xeon).", "BoltzTraP2, band interpolation and Boltzmann transport (12 atoms, 22 bands, 350 irreducible k-points): 7 s on 4 vCPUs (AMD EPYC).", "BoltzTraP2, band interpolation and search for valleys (12 atoms, 22 bands, 350 irreducible k-points): 3 s on 4 vCPUs (AMD EPYC).", "Together these used 3.2 vCPU-hours."]}}